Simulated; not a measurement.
{"series": "On oxides, a metal atom takes 3 HCOO", "what_changes": "the surface", "about": "These values are gathered from the members' own records, and the series may have further members that aren't given here. A pair of members is compared in the methods that have both. The methods disagree on it if two put it in opposite orders, each by more than any stated margin, and it's otherwise too close to tell if one is within that margin. Signs are counted likewise. A percentage is null where the mean size is within the margin. Agreement between methods doesn't show that they're right.", "quantities": [{"quantity": "the energy to take up the last ligand from its acid, in eV", "methods_and_checks": ["A model of a step in thermal atomic layer etching. Materials and reagents are varied systematically, so this pair needn't be a known or workable etch. Each value is the energy of its equation's right side less the left, so a large positive one is a very unfavourable step. What isn't in square brackets is a gas. Each gas is the one written molecule, though some would condense or form dimers, as those of Al and Ga do strongly. Plane-wave PAW DFT, with no zero-point terms. Learned potentials proposed the structures, r²SCAN+rVV10 converged them, and any other method is a single point on those. RPBE has no dispersion term, so can put a state that dispersion binds, as it does a large adsorbed molecule, far too high. This sort missed our check against whether acetylacetone etches oxide powders continuously, a little or not at all, which tests only an order. Over 9 cases, the energy of an atom's whole removal from one flat face in r²SCAN+rVV10 put 7 of 20 like pairs (35%) in the measured order, where the mark was 75% and chance gives 50%. So these energies alone don't tell which oxides an acid etches. No other acid was tested. Split afterwards, 4 of 6 pairs of one valence were right, but only 3 of the other 14. The likely reason is that these energies lack the entropy of the gas that is used up, and so favour a metal that takes more ligands. With two or more ligands on the atom, one search alone can miss a far lower form. "], "members": [{"member": "amorphous SiO₂ with 1.4 free OH per nm²", "note": "[Si with 2 HCOO, 2 H] + HCOOH → [Si with 3 HCOO, 3 H]. With 2 HCOO, 2 of the surface's own O have changed site. That state's energy includes this, on which the methods can differ much. With 3 HCOO, 1 of the surface's own O has changed site. That state's energy includes this, on which the methods can differ much. With 3 HCOO, the Si atom has moved 2.3 Å from its site, and is already partly removed. By a learned potential, the surface with 3 HCOO on its Si atom and 3 H on its O atoms is metastable by about 1.3 eV. The reacting Si is in a strained three-membered ring, so it's probably more reactive than most of a silica surface. The whole face can rebuild to a lower form. Its own record lists a doubt.", "r²SCAN+rVV10": -0.56, "HSE06-D3(BJ)": -0.55, "rev-vdW-DF2": -0.52, "RPBE": -0.29, "ωB97M-V": -0.56}, {"member": "bare Cr₂O₃(01-12)", "note": "[Cr with 2 HCOO, 2 H] + HCOOH → [Cr with 3 HCOO, 3 H]. With 2 HCOO, 1 of the surface's own O has changed site. That state's energy includes this, on which the methods can differ much. With 3 HCOO, the Cr atom has moved 2.1 Å from its site, and is already partly removed. By a learned potential, the surface with 2 HCOO on its Cr atom and 2 H on its O atoms is metastable by about 0.4 eV. Its own record lists a doubt.", "r²SCAN+rVV10": -2.48, "HSE06-D3(BJ)": -2.35, "rev-vdW-DF2": -2.04, "RPBE": -1.29, "ωB97M-V": -2.57}, {"member": "bare amorphous Al₂O₃", "note": "[Al with 2 HCOO, 2 H] + HCOOH → [Al with 3 HCOO, 3 H]. With 2 HCOO, 1 proton lies under the surface, and no way there was calculated. So that state's energy isn't that of binding on top. With 2 HCOO, 1 of the surface's own O has changed site. That state's energy includes this, on which the methods can differ much. With 3 HCOO, 1 proton lies under the surface, and no way there was calculated. So that state's energy isn't that of binding on top. With 3 HCOO, 1 of the surface's own O has changed site. That state's energy includes this, on which the methods can differ much. Its own record lists a doubt.", "r²SCAN+rVV10": -1.63, "HSE06-D3(BJ)": -1.5, "rev-vdW-DF2": -1.28, "RPBE": -0.47, "ωB97M-V": -1.57}, {"member": "bare amorphous HfO₂", "note": "[Hf with 2 HCOO, 2 H] + HCOOH → [Hf with 3 HCOO, 3 H]. With 3 HCOO, 1 of the surface's own O has changed site. That state's energy includes this, on which the methods can differ much. By a learned potential, the surface with 2 HCOO on its Hf atom and 2 H on its O atoms is metastable by about 0.5 eV. Its own record lists a doubt.", "r²SCAN+rVV10": -1.36, "HSE06-D3(BJ)": -1.22, "rev-vdW-DF2": -1.04, "RPBE": -0.02, "ωB97M-V": -1.33}, {"member": "bare anatase TiO₂(101)", "note": "[Ti with 2 HCOO, 2 H] + HCOOH → [Ti with 3 HCOO, 3 H]. With 2 HCOO, 1 of the surface's own O has changed site. That state's energy includes this, on which the methods can differ much. With 3 HCOO, 1 of the surface's own O has changed site. That state's energy includes this, on which the methods can differ much. By a learned potential, the surface with 3 HCOO on its Ti atom and 3 H on its O atoms is metastable by about 0.5 eV.", "r²SCAN+rVV10": -0.81, "HSE06-D3(BJ)": -0.64, "rev-vdW-DF2": -0.51, "ωB97M-V": -0.73}, {"member": "bare bixbyite In₂O₃(111)", "note": "[In with 2 HCOO, 2 H] + HCOOH → [In with 3 HCOO, 3 H]. With 2 HCOO, 1 of the surface's own O has changed site. That state's energy includes this, on which the methods can differ much. With 3 HCOO, 2 of the surface's own O have changed site. That state's energy includes this, on which the methods can differ much. By a learned potential, the surface with 3 HCOO on its In atom and 3 H on its O atoms is metastable by about 1.1 eV.", "r²SCAN+rVV10": -1.34, "HSE06-D3(BJ)": -1.09, "rev-vdW-DF2": -0.93, "RPBE": 0.03, "ωB97M-V": -1.37}, {"member": "bare bixbyite Sc₂O₃(111)", "note": "[Sc with 2 HCOO, 2 H] + HCOOH → [Sc with 3 HCOO, 3 H]. With 2 HCOO, 1 of the surface's own O has changed site. That state's energy includes this, on which the methods can differ much. With 3 HCOO, 2 of the surface's own O have changed site. That state's energy includes this, on which the methods can differ much. By a learned potential, the surface with 3 HCOO on its Sc atom and 3 H on its O atoms is metastable by about 0.6 eV.", "r²SCAN+rVV10": -1.8, "HSE06-D3(BJ)": -1.61, "rev-vdW-DF2": -1.49, "RPBE": -0.57, "ωB97M-V": -1.82}, {"member": "bare bixbyite Y₂O₃(111)", "note": "[Y with 2 HCOO, 2 H] + HCOOH → [Y with 3 HCOO, 3 H]. With 2 HCOO, 1 of the surface's own O has changed site. That state's energy includes this, on which the methods can differ much. With 3 HCOO, 2 of the surface's own O have changed site. That state's energy includes this, on which the methods can differ much. By a learned potential, the surface with 2 HCOO on its Y atom and 2 H on its O atoms is metastable by about 0.8 eV.", "r²SCAN+rVV10": -2.46, "HSE06-D3(BJ)": -2.31, "rev-vdW-DF2": -2.16, "RPBE": -1.37, "ωB97M-V": -2.49}, {"member": "bare hexagonal La₂O₃(0001)", "note": "[La with 2 HCOO, 2 H] + HCOOH → [La with 3 HCOO, 3 H].", "r²SCAN+rVV10": -2.24, "HSE06-D3(BJ)": -2.18, "rev-vdW-DF2": -1.92, "RPBE": -1.14, "ωB97M-V": -2.31}, {"member": "bare monoclinic HfO₂(-111)", "note": "[Hf with 2 HCOO, 2 H] + HCOOH → [Hf with 3 HCOO, 3 H]. With 2 HCOO, 1 of the surface's own O has changed site. That state's energy includes this, on which the methods can differ much. With 3 HCOO, 1 of the surface's own O has changed site. That state's energy includes this, on which the methods can differ much. With 3 HCOO, a ligand is mainly bonded to a neighbouring Hf atom. By a learned potential, the surface with 3 HCOO on its Hf atom and 3 H on its O atoms is metastable by about 0.9 eV.", "r²SCAN+rVV10": -1.88, "HSE06-D3(BJ)": -1.76, "rev-vdW-DF2": -1.57, "RPBE": -0.65, "ωB97M-V": -1.93}, {"member": "bare monoclinic ZrO₂(-111)", "note": "[Zr with 2 HCOO, 2 H] + HCOOH → [Zr with 3 HCOO, 3 H]. With 2 HCOO, 1 of the surface's own O has changed site. That state's energy includes this, on which the methods can differ much. With 3 HCOO, 1 of the surface's own O has changed site. That state's energy includes this, on which the methods can differ much. With 3 HCOO, a ligand is mainly bonded to a neighbouring Zr atom. By a learned potential, the surface with 2 HCOO on its Zr atom and 2 H on its O atoms is metastable by about 0.6 eV.", "r²SCAN+rVV10": -1.75, "HSE06-D3(BJ)": -1.67, "rev-vdW-DF2": -1.48, "RPBE": -0.58, "ωB97M-V": -1.82}, {"member": "bare rutile GeO₂(110)", "note": "[Ge with 2 HCOO, 2 H] + HCOOH → [Ge with 3 HCOO, 3 H]. With 3 HCOO, the Ge atom has moved 2.1 Å from its site, and is already partly removed. By a learned potential, the surface with 3 HCOO on its Ge atom and 3 H on its O atoms is metastable by about 2.7 eV. Its own record lists a doubt.", "r²SCAN+rVV10": -1.05, "HSE06-D3(BJ)": -0.91, "rev-vdW-DF2": -0.81, "RPBE": -0.12, "ωB97M-V": -0.99}, {"member": "bare rutile TiO₂(110)", "note": "[Ti with 2 HCOO, 2 H] + HCOOH → [Ti with 3 HCOO, 3 H]. With 3 HCOO, the Ti atom has moved 2.0 Å from its site, and is already partly removed. By a learned potential, the surface with 2 HCOO on its Ti atom and 2 H on its O atoms is metastable by about 1.2 eV. Its own record lists a doubt.", "r²SCAN+rVV10": -0.69, "HSE06-D3(BJ)": -0.67, "rev-vdW-DF2": -0.52, "RPBE": -0.01, "ωB97M-V": -0.65}, {"member": "bare α-Al₂O₃(0001)", "note": "[Al with 2 HCOO, 2 H] + HCOOH → [Al with 3 HCOO, 3 H]. With 2 HCOO, 1 of the surface's own O has changed site. That state's energy includes this, on which the methods can differ much. With 2 HCOO, the Al atom has moved 2.7 Å from its site. With 3 HCOO, the Al atom has moved 5.6 Å from its site. Its own record lists a doubt.", "r²SCAN+rVV10": -2.59, "HSE06-D3(BJ)": -2.46, "rev-vdW-DF2": -2.29, "RPBE": -1.71, "ωB97M-V": -2.54}, {"member": "bare α-Fe₂O₃(01-12)", "note": "[Fe with 2 HCOO, 2 H] + HCOOH → [Fe with 3 HCOO, 3 H]. With 2 HCOO, 1 of the surface's own O has changed site. That state's energy includes this, on which the methods can differ much. By a learned potential, the surface with 2 HCOO on its Fe atom and 2 H on its O atoms is metastable by about 0.6 eV. HSE06-D3(BJ) is less sure here. Its own record lists a doubt.", "r²SCAN+rVV10": -1.62, "HSE06-D3(BJ)": -1.79, "rev-vdW-DF2": -1.01, "RPBE": -0.31}, {"member": "bare β-Ga₂O₃(010)", "note": "[Ga with 2 HCOO, 2 H] + HCOOH → [Ga with 3 HCOO, 3 H]. With 2 HCOO, 1 of the surface's own O has changed site. That state's energy includes this, on which the methods can differ much. With 3 HCOO, 1 of the surface's own O has changed site. That state's energy includes this, on which the methods can differ much. With 3 HCOO, the Ga atom has moved 3.8 Å from its site, and is already partly removed. By a learned potential, the surface with 3 HCOO on its Ga atom and 3 H on its O atoms is metastable by about 0.5 eV. The whole face can rebuild to a lower form.", "r²SCAN+rVV10": -1.97, "HSE06-D3(BJ)": -1.83, "rev-vdW-DF2": -1.7, "RPBE": -1.25, "ωB97M-V": -1.85}]}, {"quantity": "the energy for the atom to leave with its ligands, in eV", "methods_and_checks": ["A model of a step in thermal atomic layer etching. Materials and reagents are varied systematically, so this pair needn't be a known or workable etch. Each value is the energy of its equation's right side less the left, so a large positive one is a very unfavourable step. What isn't in square brackets is a gas. Each gas is the one written molecule, though some would condense or form dimers, as those of Al and Ga do strongly. Plane-wave PAW DFT, with no zero-point terms. Learned potentials proposed the structures, r²SCAN+rVV10 converged them, and any other method is a single point on those. RPBE has no dispersion term, so can put a state that dispersion binds, as it does a large adsorbed molecule, far too high. This sort missed our check against whether acetylacetone etches oxide powders continuously, a little or not at all, which tests only an order. Over 9 cases, the energy of an atom's whole removal from one flat face in r²SCAN+rVV10 put 7 of 20 like pairs (35%) in the measured order, where the mark was 75% and chance gives 50%. So these energies alone don't tell which oxides an acid etches. No other acid was tested. Split afterwards, 4 of 6 pairs of one valence were right, but only 3 of the other 14. The likely reason is that these energies lack the entropy of the gas that is used up, and so favour a metal that takes more ligands. With two or more ligands on the atom, one search alone can miss a far lower form. "], "members": [{"member": "bare Cr₂O₃(01-12)", "note": "[Cr with 3 HCOO, 3 H] → [vacancy, 3 H] + Cr(HCOO)₃. With 3 HCOO, the Cr atom has moved 2.1 Å from its site, and is already partly removed. Its own record lists a doubt.", "r²SCAN+rVV10": 6.19, "HSE06-D3(BJ)": 6.07, "rev-vdW-DF2": 5.26, "RPBE": 3.03, "ωB97M-V": 6.5}, {"member": "bare amorphous Al₂O₃", "note": "[Al with 3 HCOO, 3 H] → [vacancy, 3 H] + Al(HCOO)₃. With 3 HCOO, 1 proton lies under the surface, and no way there was calculated. So that state's energy isn't that of binding on top. With 3 HCOO, 1 of the surface's own O has changed site. That state's energy includes this, on which the methods can differ much. Around the vacancy, 1 of the surface's own O has changed site. That state's energy includes this, on which the methods can differ much. Its own record lists a doubt.", "r²SCAN+rVV10": 4.59, "HSE06-D3(BJ)": 4.5, "rev-vdW-DF2": 4.13, "RPBE": 2.59, "ωB97M-V": 4.66}, {"member": "bare bixbyite In₂O₃(111)", "note": "[In with 3 HCOO, 3 H] → [vacancy, 3 H] + In(HCOO)₃. With 3 HCOO, 2 of the surface's own O have changed site. That state's energy includes this, on which the methods can differ much. By a learned potential, the surface with 3 HCOO on its In atom and 3 H on its O atoms is metastable by about 1.1 eV.", "r²SCAN+rVV10": 4.2, "HSE06-D3(BJ)": 3.96, "rev-vdW-DF2": 3.14, "ωB97M-V": 4.43}, {"member": "bare bixbyite Sc₂O₃(111)", "note": "[Sc with 3 HCOO, 3 H] → [vacancy, 3 H] + Sc(HCOO)₃. With 3 HCOO, 2 of the surface's own O have changed site. That state's energy includes this, on which the methods can differ much. By a learned potential, the surface with 3 HCOO on its Sc atom and 3 H on its O atoms is metastable by about 0.6 eV.", "r²SCAN+rVV10": 5.67, "HSE06-D3(BJ)": 5.73, "rev-vdW-DF2": 4.94, "RPBE": 2.58, "ωB97M-V": 5.95}, {"member": "bare bixbyite Y₂O₃(111)", "note": "[Y with 3 HCOO, 3 H] → [vacancy, 3 H] + Y(HCOO)₃. With 3 HCOO, 2 of the surface's own O have changed site. That state's energy includes this, on which the methods can differ much.", "r²SCAN+rVV10": 6.9, "HSE06-D3(BJ)": 6.83, "rev-vdW-DF2": 6.18, "RPBE": 3.94, "ωB97M-V": 7.19}, {"member": "bare hexagonal La₂O₃(0001)", "note": "[La with 3 HCOO, 3 H] → [vacancy, 3 H] + La(HCOO)₃.", "r²SCAN+rVV10": 5.06, "HSE06-D3(BJ)": 5.2, "rev-vdW-DF2": 4.29, "RPBE": 1.57, "ωB97M-V": 5.23}, {"member": "bare α-Al₂O₃(0001)", "note": "[Al with 3 HCOO, 3 H] → [vacancy, 3 H] + Al(HCOO)₃. With 3 HCOO, the Al atom has moved 5.6 Å from its site. Its own record lists a doubt.", "r²SCAN+rVV10": 6.46, "HSE06-D3(BJ)": 6.5, "rev-vdW-DF2": 5.93, "RPBE": 4.38, "ωB97M-V": 6.47}, {"member": "bare α-Fe₂O₃(01-12)", "note": "[Fe with 3 HCOO, 3 H] → [vacancy, 3 H] + Fe(HCOO)₃. By a learned potential, the surface with 3 HCOO on its Fe atom and 3 H on its O atoms is metastable by about 0.4 eV. HSE06-D3(BJ) is less sure here. Its own record lists a doubt.", "r²SCAN+rVV10": 4.75, "HSE06-D3(BJ)": 4.72, "rev-vdW-DF2": 3.8, "RPBE": 1.75}, {"member": "bare β-Ga₂O₃(010)", "note": "[Ga with 3 HCOO, 3 H] → [vacancy, 3 H] + Ga(HCOO)₃. With 3 HCOO, 1 of the surface's own O has changed site. That state's energy includes this, on which the methods can differ much. With 3 HCOO, the Ga atom has moved 3.8 Å from its site, and is already partly removed. Around the vacancy, 1 of the surface's own O has changed site. That state's energy includes this, on which the methods can differ much. By a learned potential, the surface with 3 HCOO on its Ga atom and 3 H on its O atoms is metastable by about 0.5 eV. The whole face can rebuild to a lower form.", "r²SCAN+rVV10": 5.01, "HSE06-D3(BJ)": 4.9, "rev-vdW-DF2": 4.15, "RPBE": 2.22, "ωB97M-V": 5.01}]}, {"quantity": "the energy of the whole removal from this site, in eV", "methods_and_checks": ["A model of a step in thermal atomic layer etching. Materials and reagents are varied systematically, so this pair needn't be a known or workable etch. Each value is the energy of its equation's right side less the left, so a large positive one is a very unfavourable step. What isn't in square brackets is a gas. Each gas is the one written molecule, though some would condense or form dimers, as those of Al and Ga do strongly. Plane-wave PAW DFT, with no zero-point terms. Learned potentials proposed the structures, r²SCAN+rVV10 converged them, and any other method is a single point on those. RPBE has no dispersion term, so can put a state that dispersion binds, as it does a large adsorbed molecule, far too high. This sort missed our check against whether acetylacetone etches oxide powders continuously, a little or not at all, which tests only an order. Over 9 cases, the energy of an atom's whole removal from one flat face in r²SCAN+rVV10 put 7 of 20 like pairs (35%) in the measured order, where the mark was 75% and chance gives 50%. So these energies alone don't tell which oxides an acid etches. No other acid was tested. Split afterwards, 4 of 6 pairs of one valence were right, but only 3 of the other 14. The likely reason is that these energies lack the entropy of the gas that is used up, and so favour a metal that takes more ligands. With two or more ligands on the atom, one search alone can miss a far lower form. "], "members": [{"member": "bare Cr₂O₃(01-12)", "note": "[surface] + 3 HCOOH → [vacancy, 3 H] + Cr(HCOO)₃. Its own record lists a doubt.", "r²SCAN+rVV10": -1.15, "HSE06-D3(BJ)": -0.88, "rev-vdW-DF2": -0.77, "RPBE": -0.51, "ωB97M-V": -1.1}, {"member": "bare amorphous Al₂O₃", "note": "[surface] + 3 HCOOH → [vacancy, 3 H] + Al(HCOO)₃. Around the vacancy, 1 of the surface's own O has changed site. That state's energy includes this, on which the methods can differ much. Its own record lists a doubt.", "r²SCAN+rVV10": -2.95, "HSE06-D3(BJ)": -2.61, "rev-vdW-DF2": -2.59, "RPBE": -2.04, "ωB97M-V": -2.77}, {"member": "bare bixbyite In₂O₃(111)", "note": "[surface] + 3 HCOOH → [vacancy, 3 H] + In(HCOO)₃.", "r²SCAN+rVV10": -0.96, "HSE06-D3(BJ)": -0.72, "rev-vdW-DF2": -0.78, "RPBE": -0.71, "ωB97M-V": -0.82}, {"member": "bare bixbyite Sc₂O₃(111)", "note": "[surface] + 3 HCOOH → [vacancy, 3 H] + Sc(HCOO)₃.", "r²SCAN+rVV10": -0.61, "HSE06-D3(BJ)": -0.3, "rev-vdW-DF2": -0.44, "ωB97M-V": -0.51}, {"member": "bare bixbyite Y₂O₃(111)", "note": "[surface] + 3 HCOOH → [vacancy, 3 H] + Y(HCOO)₃.", "r²SCAN+rVV10": -0.9, "HSE06-D3(BJ)": -0.71, "rev-vdW-DF2": -0.76, "RPBE": -0.99, "ωB97M-V": -0.83}, {"member": "bare hexagonal La₂O₃(0001)", "note": "[surface] + 3 HCOOH → [vacancy, 3 H] + La(HCOO)₃.", "r²SCAN+rVV10": -1.37, "HSE06-D3(BJ)": -1.19, "rev-vdW-DF2": -1.25, "RPBE": -1.73, "ωB97M-V": -1.36}, {"member": "bare α-Al₂O₃(0001)", "note": "[surface] + 3 HCOOH → [vacancy, 3 H] + Al(HCOO)₃. Its own record lists a doubt.", "r²SCAN+rVV10": -2.22, "HSE06-D3(BJ)": -1.8, "rev-vdW-DF2": -1.89, "RPBE": -1.48, "ωB97M-V": -2.05}, {"member": "bare α-Fe₂O₃(01-12)", "note": "[surface] + 3 HCOOH → [vacancy, 3 H] + Fe(HCOO)₃. HSE06-D3(BJ) is less sure here. Its own record lists a doubt.", "r²SCAN+rVV10": -0.77, "HSE06-D3(BJ)": -0.88, "rev-vdW-DF2": -0.12, "RPBE": -0.05, "ωB97M-V": -1.0}, {"member": "bare β-Ga₂O₃(010)", "note": "[surface] + 3 HCOOH → [vacancy, 3 H] + Ga(HCOO)₃. Around the vacancy, 1 of the surface's own O has changed site. That state's energy includes this, on which the methods can differ much. The whole face can rebuild to a lower form.", "r²SCAN+rVV10": -3.5, "HSE06-D3(BJ)": -3.23, "rev-vdW-DF2": -3.13, "RPBE": -2.97, "ωB97M-V": -3.35}]}, {"quantity": "the energy of the whole removal from the bulk crystal, in eV", "methods_and_checks": ["A model of a step in thermal atomic layer etching. Materials and reagents are varied systematically, so this pair needn't be a known or workable etch. Each value is the energy of its equation's right side less the left, so a large positive one is a very unfavourable step. What isn't in square brackets is a gas. Each gas is the one written molecule, though some would condense or form dimers, as those of Al and Ga do strongly. Plane-wave PAW DFT, with no zero-point terms. Learned potentials proposed the structures, r²SCAN+rVV10 converged them, and any other method is a single point on those. RPBE has no dispersion term, so can put a state that dispersion binds, as it does a large adsorbed molecule, far too high. This sort missed our check against whether acetylacetone etches oxide powders continuously, a little or not at all, which tests only an order. Over 9 cases, the energy of an atom's whole removal from one flat face in r²SCAN+rVV10 put 7 of 20 like pairs (35%) in the measured order, where the mark was 75% and chance gives 50%. So these energies alone don't tell which oxides an acid etches. No other acid was tested. Split afterwards, 4 of 6 pairs of one valence were right, but only 3 of the other 14. The likely reason is that these energies lack the entropy of the gas that is used up, and so favour a metal that takes more ligands. With two or more ligands on the atom, one search alone can miss a far lower form. "], "members": [{"member": "bare Cr₂O₃(01-12)", "note": "[Cr's share of the crystal] + 3 HCOOH → Cr(HCOO)₃ + 1.5 H₂O. It doesn't depend on the face. Its own record lists a doubt.", "r²SCAN+rVV10": 0.76, "HSE06-D3(BJ)": 0.86, "rev-vdW-DF2": 0.79, "RPBE": 0.24, "ωB97M-V": 0.85}, {"member": "bare bixbyite In₂O₃(111)", "note": "[In's share of the crystal] + 3 HCOOH → In(HCOO)₃ + 1.5 H₂O. It doesn't depend on the face.", "r²SCAN+rVV10": 0.28, "HSE06-D3(BJ)": 0.42, "rev-vdW-DF2": 0.14, "RPBE": -0.4, "ωB97M-V": 0.36}, {"member": "bare bixbyite Sc₂O₃(111)", "note": "[Sc's share of the crystal] + 3 HCOOH → Sc(HCOO)₃ + 1.5 H₂O. It doesn't depend on the face.", "r²SCAN+rVV10": 0.77, "HSE06-D3(BJ)": 1.02, "rev-vdW-DF2": 0.73, "RPBE": 0.19, "ωB97M-V": 0.82}, {"member": "bare bixbyite Y₂O₃(111)", "note": "[Y's share of the crystal] + 3 HCOOH → Y(HCOO)₃ + 1.5 H₂O. It doesn't depend on the face.", "r²SCAN+rVV10": 0.51, "HSE06-D3(BJ)": 0.69, "rev-vdW-DF2": 0.48, "RPBE": -0.11, "ωB97M-V": 0.55}, {"member": "bare hexagonal La₂O₃(0001)", "note": "[La's share of the crystal] + 3 HCOOH → La(HCOO)₃ + 1.5 H₂O. It doesn't depend on the face.", "r²SCAN+rVV10": 0.16, "HSE06-D3(BJ)": 0.39, "rev-vdW-DF2": 0.14, "RPBE": -0.63, "ωB97M-V": 0.2}, {"member": "bare α-Al₂O₃(0001)", "note": "[Al's share of the crystal] + 3 HCOOH → Al(HCOO)₃ + 1.5 H₂O. It doesn't depend on the face. Its own record lists a doubt.", "r²SCAN+rVV10": 0.7, "HSE06-D3(BJ)": 0.96, "rev-vdW-DF2": 0.68, "RPBE": 0.23, "ωB97M-V": 0.79}, {"member": "bare α-Fe₂O₃(01-12)", "note": "[Fe's share of the crystal] + 3 HCOOH → Fe(HCOO)₃ + 1.5 H₂O. It doesn't depend on the face. Its own record lists a doubt.", "r²SCAN+rVV10": 0.92, "HSE06-D3(BJ)": 0.78, "rev-vdW-DF2": 1.07, "RPBE": 0.45, "ωB97M-V": 0.87}, {"member": "bare β-Ga₂O₃(010)", "note": "[Ga's share of the crystal] + 3 HCOOH → Ga(HCOO)₃ + 1.5 H₂O. It doesn't depend on the face.", "r²SCAN+rVV10": 0.48, "HSE06-D3(BJ)": 0.65, "rev-vdW-DF2": 0.39, "RPBE": -0.04, "ωB97M-V": 0.59}], "agreement": {"margin": 0.03, "all methods but RPBE": {"on_each_member's_sign": {"agree": 8, "disagree": 0}, "on_each_pair's_order": {"agree": 20, "disagree": 6, "too_close_to_tell": 2}}, "all methods": {"on_each_member's_sign": {"agree": 4, "disagree": 4}, "on_each_pair's_order": {"agree": 20, "disagree": 7, "too_close_to_tell": 1}}, "HSE06-D3(BJ) against r²SCAN+rVV10": {"on_each_member's_sign": {"agree": 8, "disagree": 0}, "on_each_pair's_order": {"agree": 21, "disagree": 4, "too_close_to_tell": 3}, "mean_difference": 0.149, "mean_absolute_difference_as_percent_of_the_mean_size": 32.1, "mean_absolute_difference_in_changes_between_members_as_percent_of_their_mean_size": 43.5}, "rev-vdW-DF2 against r²SCAN+rVV10": {"on_each_member's_sign": {"agree": 8, "disagree": 0}, "on_each_pair's_order": {"agree": 25, "disagree": 0, "too_close_to_tell": 3}, "mean_difference": -0.02, "mean_absolute_difference_as_percent_of_the_mean_size": 11.4, "mean_absolute_difference_in_changes_between_members_as_percent_of_their_mean_size": 30.7}, "ωB97M-V against r²SCAN+rVV10": {"on_each_member's_sign": {"agree": 8, "disagree": 0}, "on_each_pair's_order": {"agree": 24, "disagree": 0, "too_close_to_tell": 4}, "mean_difference": 0.0562, "mean_absolute_difference_as_percent_of_the_mean_size": 12.0, "mean_absolute_difference_in_changes_between_members_as_percent_of_their_mean_size": 17.6}, "RPBE against r²SCAN+rVV10": {"on_each_member's_sign": {"agree": 4, "disagree": 4}, "on_each_pair's_order": {"agree": 24, "disagree": 1, "too_close_to_tell": 3}, "mean_difference": -0.581, "mean_absolute_difference_as_percent_of_the_mean_size": 101.5, "mean_absolute_difference_in_changes_between_members_as_percent_of_their_mean_size": 41.5}}}]}